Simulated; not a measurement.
{"formula": "Au2TiAl", "space_group": "P4/mmm", "property": "optical response and colour of a metal", "method": {"name": "r²SCAN", "program": "dft", "known_error": "In our tests on 21 metals, its reflectance near 633 nm missed the measured one by 4 percentage points in the median, but by 19 to 28 in copper, TiN and AuAl₂, and in an earlier test by 38 in VN."}, "notes": ["The spectrum is that of independent particles, without local fields or spin–orbit coupling. The free electrons' damping isn't calculated, but taken as 0.1 eV. The transitions between bands are smeared by 0.1 eV, and their lifetimes, which would smooth peaks and dips, are left out.", "A reflectance is a flat surface's at normal incidence, and the colour is that of its mirror reflection in daylight. They and ε are means over polarisations. The film is free-standing and has that mean ε, and the sunlight is AM1.5G. The sphere is far smaller than the wavelength, and a value for a range is a mean over photon energy. The dip is the lowest clear local minimum from 390 to 750 nm, and its place is only rough.", "r²SCAN puts the filled d bands of Au too high, so any transitions from them begin too low, in a true metal by some tenths of an eV. These are the figures of the magnetic order that is given, and can change much with that order. The plasma energy and colour can be far off if the moments are false.", "The lowest plasmon is taken as the first energy at which ε₁ rises through zero with an ε₂ under 2, or under 5 if that zero is sharp. The strongest peak of energy loss can lie far higher. Over 8 eV ε₁ often grazes zero, so the plasmon can be many eV wide, and another zero could have counted. Its energy hasn't been tested against measurement.", "The remaining notes are on the crystal's structure and ground state.", "r²SCAN can give a metal moments that are too large, or that the real one lacks, and can choose the wrong order."], "caution": "The crystal's structure or ground state is in some doubt; see the notes after the results.", "values": {"unscreened_plasma_energy_of_free_electrons_eV": 5.85, "least_unscreened_plasma_energy_over_polarisations_eV": 4.9, "polarisation_of_plasmon_and_onset": "across c", "lowest_plasmon_eV": 12.68, "interband_onset_eV": null, "reflectance_percent": {"450 nm": 53, "550 nm": 54, "633 nm": 51, "650 nm": 51}, "permittivity_at_633_nm": {"ε1": 3.5, "ε2": 20}, "dip_in_reflectance": {"wavelength_nm": 720, "reflectance_percent": 50}, "interband_ε2": {"0.5 eV": 29, "0.75 eV": 29, "1 eV": 20, "1.25 eV": 18, "1.5 eV": 18, "2 eV": 19, "3 eV": 13, "5 eV": 6.1}, "colour_CIELAB": {"L*": 78, "a*": -3, "b*": 0, "C*": 3}, "sunlight_absorbed_by_an_opaque_piece_percent": 41, "daylight_through_a_10_nm_film_percent": 21, "width_of_hyperbolic_range_eV": 0.0, "absorption_of_a_small_sphere_in_water_um2_per_um3": {"400 to 700 nm": 15, "700 to 1350 nm": 6.8}, "mean_interband_ε2_from_800_to_2500_nm": 23}, "structure": {"cell": {"a": 3.066, "c": 7.009}, "sites": [["Au", "2g", 0, 0, 0.2666], ["Ti", "1c", 0.5, 0.5, 0], ["Al", "1d", 0.5, 0.5, 0.5]], "relaxed_in": "r²SCAN", "starting_structure": "a calculated one from the Alexandria database"}, "ground_state": {"method": "r²SCAN", "program": "dft", "energy_above_hull_meV_per_atom": 63, "magnetic_order": "ferromagnetic", "kind_of_order_is_decided_in_this_method": false}, "notes_on_the_results": {"notes": ["The free electrons' plasma energy is 5.85 eV (6.3 across c and 4.9 along c). The plasmon is given for light polarised across c, where the crystal conducts best. That polarisation's ε₁ first rises through zero at 1.54 eV, but with an ε₂ of 15 that is too damped to count as a plasmon. The lowest zero that is sharp, or has little loss, is the plasmon at 12.68 eV.", "Up to 8 eV, the mean ε₂ of the transitions between bands has local peaks of 21 at 2.2 eV and 15 at 3.7 eV. For light polarised across c, the ε₂ of the transitions between bands is already over 1 at 0.3 eV, the lowest energy that is looked at, so no onset is given. A clear window, in which it stays under 1 just above the plasmon, is looked for only where the plasmon lies under 5 eV.", "At 633 nm, by axis, ε is 5.6 + 20i across c and −0.49 + 19i along c. Depending on the polarisation, it reflects 50% across c and 54% along c, a contrast of 4 points.", "The absorption of a small sphere of it in water has no strong, clear peak between 0.5 and 5 eV, but rises to 87 μm² per μm³ by 5 eV. The sphere's plasmon needs ε₁ near −3.5 and a small ε₂.", "From 3.46 eV to 4.04 eV, ε₁ is negative for one polarisation and positive for another, and that is the widest of several such stretches. But to count as hyperbolic it has to be larger in size than ε₂ in both, and no such range is 0.05 eV wide. Within that stretch it comes nearest at 3.74 eV, where ε is −3.8 + 14i across c and 4.6 + 17i along c.", "The remaining notes are on the crystal's structure and ground state.", "Another structure of this formula, one from the Materials Project in space group Fm-3m, lies 22 meV per atom below the crystal.", "The magnetic order is undecided, since the lowest states are too close to rank with confidence."]}, "run_times": {"this_property": ["r²SCAN single point with independent-particle optics (4 atoms, 3,456 k-points, 54 bands, k·p interpolation between the k-points, spin-polarised): 2.2 min on 4 vCPUs (AMD EPYC)."]}}